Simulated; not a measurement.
{"formula": "Co3TeO8", "space_group": "P6_3mc", "property": "a calculation that gave no result", "of": {"calculation": "magnetocrystalline anisotropy", "settings": {"functional": "r2SCAN", "self-consistent": false}}, "method": {"name": "magnetocrystalline anisotropy, for the crystal as relaxed in r²SCAN+U (U = 2.3 eV on Co)", "program": "dft"}, "notes": ["The remaining notes are on the crystal's structure and ground state.", "r²SCAN+U can choose the wrong magnetic order, or give one to a crystal that really has none."], "caution": "The crystal's structure or ground state is in some doubt; see the notes after the results.", "structure": {"cell": {"a": 5.641, "c": 8.897}, "sites": [["Co", "6c", 0.1702, 0.8298, 0], ["Te", "2b", "1/3", "2/3", 0.2766], ["O", "2a", 0, 0, 0.0889], ["O", "2b", "1/3", "2/3", 0.896], ["O", "6c", 0.1628, 0.8372, 0.3804], ["O", "6c", 0.4833, 0.5167, 0.1238]], "relaxed_in": "r²SCAN+U (U = 2.3 eV on Co)", "starting_structure": "a calculated one from the Alexandria database"}, "ground_state": {"method": "r²SCAN+U", "program": "dft", "energy_above_hull_meV_per_atom": 88, "magnetic_order": "ferromagnetic", "kind_of_order_is_decided_in_this_method": false}, "notes_on_the_results": {"notes": ["The anisotropy is not settled, since the spins' response to spin–orbit coupling could not be solved in second variation. Self-consistent runs, which don't need that response, weren't made.", "The remaining notes are on the crystal's structure and ground state.", "Learned potentials relaxed some other structures of this formula and put them higher, and DFT didn't calculate them, so one may still be lower.", "The magnetic order is undecided, since the lowest states are too close to rank with confidence.", "Where the moments lie on non-metals, the gap in r²SCAN+U can be far narrower than a hybrid functional's."]}, "run_times": {"this_calculation": ["r²SCAN single point with force-theorem magnetic anisotropy, stopped by an error (24 atoms, 75 k-points, spin-polarised): 43 s on 16 vCPUs (AMD EPYC).", "r²SCAN single point, 2 runs (24 atoms, 75 k-points, spin-polarised): 55 to 77 s each on 4 vCPUs (AMD EPYC).", "pymatgen, Ewald sums of magnetic dipoles: 1 s on 4 vCPUs (AMD EPYC).", "Together these used 20 vCPU-minutes."]}}